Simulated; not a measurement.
{"material": "amorphous BeZrO₃ on GaN", "family": "amorphous insulators on GaN and silicon carbide", "design": {"channel": "GaN", "host": "Zr", "guest": "Be", "share": 0.5, "nitrogen": 0}, "what": "one periodic stack of amorphous BeZrO₃ and GaN(0001), with two interfaces", "formula": "Be24Ga120Zr24H18N120O81", "method": "Quenched from the melt with the learned potential PET-MAD, and partly relaxed in r²SCAN with the channel's inner planes held. The barriers use this stack's line-up, HSE06 edges for the channel, and dielectric-dependent PBE0 edges for the vibrating glass. The channel is two mirrored halves, whose backs are capped with hydrogen and face each other across a gap.", "check_against_measurements": {"summary": "Barriers for holes were compared with 18 photoemission values from three groups, mostly of simple oxides on GaN. A change of insulator within one group's values was 0.63 eV off, against 1.03 eV for predicting no change, but among the metal oxides alone it was hardly better than predicting no change. Barriers for electrons failed the same check (1.6 eV off, no better than no change), and oxynitrides, the interface's own dipole and the other properties are unchecked.", "properties": {"barrier for holes": {"bar": "missed, with an error in a change of 0.63 eV, where 0.5 was allowed and predicting no change gives 1.03", "least_change_taken_as_resolved": "0.65 eV"}}, "failed": {"barrier for electrons": "an error in a change of 1.63 eV, against a bar of 0.50 and 1.60 for predicting no change"}}, "known_limit": "Against 12 measured cases on GaN and SiC, ten of this method's conduction edges were within about 0.8 eV, as often high as low. MgO's was about 3 eV too low, and that of an oxide of Al and Ti 1.5 eV too high. So a change in the barrier for electrons between insulators was no better than predicting none.", "caveats": ["By our own rule, a cell is partly crystallised if its cations' strongest Bragg peak is over half a perfect crystal's. Glassy ones have 0.15 to 0.4 of it, and some lie between.", "The hybrid's gaps of these glasses can miss those of real films by about 2 eV either way. Silica's is 9.9 eV against a measured 8.9 (Afanas'ev and Stesmans, 2000), and MgO's barriers on GaN are 2.3 eV for holes and 0.1 for electrons, against a measured 1.2 and 2.8 (Supardan and colleagues, 2019)."], "against_photoemission": "This very pair wasn't compared. In the check's ZrO₂ on GaN, the insulator's conduction edge over the channel's valence edge is 0.32 eV below one group's measured value, and the barrier for holes is 0.75 eV above one group's measured value. This design may miss by another amount.", "quench_ps": 13.8, "partly_crystallised": false, "strongest_bragg_peak_of_the_cations": 0.195, "barriers_ev": {"electrons": 1.35, "holes": 1.551}, "r2scan_gap_at_one_k_point_ev": 2.334, "largest_force_left_ev_angstrom": 0.045, "structure_from_learned_potential": {"lattice_angstrom": [[9.567, 5.524, 0.0], [-9.567, 5.524, 0.0], [0.0, 0.0, 45.559]], "sites_fractional": [["Ga", 0.0049, 0.5104, 0.6179], ["Ga", 0.1652, 0.8384, 0.6155], ["Ga", 0.9977, 0.9969, 0.6185], ["Ga", 0.1605, 0.3341, 0.617], ["Ga", 0.3332, 0.6804, 0.616], ["Ga", 0.3288, 0.1658, 0.6148], ["Ga", 0.4983, 0.5028, 0.6145], ["Ga", 0.66, 0.8336, 0.6163], ["Ga", 0.5018, 0.0066, 0.6165], ["Ga", 0.6669, 0.3413, 0.6146], ["Ga", 0.8296, 0.6688, 0.6132], ["Ga", 0.8355, 0.1747, 0.6163], ["N", 0.1653, 0.6729, 0.6007], ["N", 0.3349, 0.0036, 0.6018], ["N", 0.1608, 0.1668, 0.6023], ["N", 0.3291, 0.5052, 0.6036], ["N", 0.501, 0.8419, 0.6005], ["N", 0.4959, 0.3333, 0.601], ["N", 0.6619, 0.6693, 0.6006], ["N", 0.8329, 0.0031, 0.6043], ["N", 0.6683, 0.1728, 0.6021], ["N", 0.8364, 0.5043, 0.6015], ["N", 0.9979, 0.8357, 0.6009], ["N", 0.0003, 0.3408, 0.6023], ["Ga", 0.1663, 0.6673, 0.5589], ["Ga", 0.3339, 0.9999, 0.559], ["Ga", 0.1651, 0.1663, 0.5594], ["Ga", 0.3322, 0.5009, 0.5597], ["Ga", 0.5, 0.8344, 0.5587], ["Ga", 0.4994, 0.3329, 0.5585], ["Ga", 0.6658, 0.6673, 0.5583], ["Ga", 0.8337, 0.0002, 0.5601], ["Ga", 0.6667, 0.1668, 0.5592], ["Ga", 0.8348, 0.5005, 0.5589], ["Ga", 0.0004, 0.8343, 0.5587], ["Ga", 0.0004, 0.335, 0.5594], ["N", 0.0, 0.5, 0.5448], ["N", 0.1667, 0.8333, 0.5448], ["N", 0.0, 0.0, 0.5448], ["N", 0.1667, 0.3333, 0.5448], ["N", 0.3333, 0.6667, 0.5448], ["N", 0.3333, 0.1667, 0.5448], ["N", 0.5, 0.5, 0.5448], ["N", 0.6667, 0.8333, 0.5448], ["N", 0.5, 0.0, 0.5448], ["N", 0.6667, 0.3333, 0.5448], ["N", 0.8333, 0.6667, 0.5448], ["N", 0.8333, 0.1667, 0.5448], ["Ga", 0.0, 0.5, 0.5018], ["Ga", 0.1667, 0.8333, 0.5018], ["Ga", 0.0, 0.0, 0.5018], ["Ga", 0.1667, 0.3333, 0.5018], ["Ga", 0.3333, 0.6667, 0.5018], ["Ga", 0.3333, 0.1667, 0.5018], ["Ga", 0.5, 0.5, 0.5018], ["Ga", 0.6667, 0.8333, 0.5018], ["Ga", 0.5, 0.0, 0.5018], ["Ga", 0.6667, 0.3333, 0.5018], ["Ga", 0.8333, 0.6667, 0.5018], ["Ga", 0.8333, 0.1667, 0.5018], ["N", 0.1667, 0.6667, 0.4878], ["N", 0.3333, 1.0, 0.4878], ["N", 0.1667, 0.1667, 0.4878], ["N", 0.3333, 0.5, 0.4878], ["N", 0.5, 0.8333, 0.4878], ["N", 0.5, 0.3333, 0.4878], ["N", 0.6667, 0.6667, 0.4878], ["N", 0.8333, 1.0, 0.4878], ["N", 0.6667, 0.1667, 0.4878], ["N", 0.8333, 0.5, 0.4878], ["N", 0.0, 0.8333, 0.4878], ["N", 1.0, 0.3333, 0.4878], ["Ga", 0.1667, 0.6667, 0.4448], ["Ga", 0.3333, 1.0, 0.4448], ["Ga", 0.1667, 0.1667, 0.4448], ["Ga", 0.3333, 0.5, 0.4448], ["Ga", 0.5, 0.8333, 0.4448], ["Ga", 0.5, 0.3333, 0.4448], ["Ga", 0.6667, 0.6667, 0.4448], ["Ga", 0.8333, 1.0, 0.4448], ["Ga", 0.6667, 0.1667, 0.4448], ["Ga", 0.8333, 0.5, 0.4448], ["Ga", 0.0, 0.8333, 0.4448], ["Ga", 1.0, 0.3333, 0.4448], ["N", 0.0, 0.5, 0.4308], ["N", 0.1667, 0.8333, 0.4308], ["N", 0.0, 0.0, 0.4308], ["N", 0.1667, 0.3333, 0.4308], ["N", 0.3333, 0.6667, 0.4308], ["N", 0.3333, 0.1667, 0.4308], ["N", 0.5, 0.5, 0.4308], ["N", 0.6667, 0.8333, 0.4308], ["N", 0.5, 0.0, 0.4308], ["N", 0.6667, 0.3333, 0.4308], ["N", 0.8333, 0.6667, 0.4308], ["N", 0.8333, 0.1667, 0.4308], ["Ga", 0.0, 0.5, 0.3878], ["Ga", 0.1667, 0.8333, 0.3878], ["Ga", 0.0, 0.0, 0.3878], ["Ga", 0.1667, 0.3333, 0.3878], ["Ga", 0.3333, 0.6667, 0.3878], ["Ga", 0.3333, 0.1667, 0.3878], ["Ga", 0.5, 0.5, 0.3878], ["Ga", 0.6667, 0.8333, 0.3878], ["Ga", 0.5, 0.0, 0.3878], ["Ga", 0.6667, 0.3333, 0.3878], ["Ga", 0.8333, 0.6667, 0.3878], ["Ga", 0.8333, 0.1667, 0.3878], ["N", 0.1667, 0.6667, 0.3738], ["N", 0.3333, 1.0, 0.3738], ["N", 0.1667, 0.1667, 0.3738], ["N", 0.3333, 0.5, 0.3738], ["N", 0.5, 0.8333, 0.3738], ["N", 0.5, 0.3333, 0.3738], ["N", 0.6667, 0.6667, 0.3738], ["N", 0.8333, 1.0, 0.3738], ["N", 0.6667, 0.1667, 0.3738], ["N", 0.8333, 0.5, 0.3738], ["N", 0.0, 0.8333, 0.3738], ["N", 1.0, 0.3333, 0.3738], ["H", 0.3333, 1.0, 0.3514], ["H", 0.1667, 0.1667, 0.3514], ["H", 0.3333, 0.5, 0.3514], ["H", 0.5, 0.8333, 0.3514], ["H", 0.6667, 0.6667, 0.3514], ["H", 0.6667, 0.1667, 0.3514], ["H", 0.8333, 0.5, 0.3514], ["H", 0.0, 0.8333, 0.3514], ["H", 1.0, 0.3333, 0.3514], ["Ga", 0.9955, 0.4882, 0.9999], ["Ga", 0.17, 0.8309, 0.0012], ["Ga", 0.9972, 0.9925, 0.0006], ["Ga", 0.1706, 0.3309, 0.9994], ["Ga", 0.3352, 0.6659, 0.0006], ["Ga", 0.3323, 0.1613, 0.0007], ["Ga", 0.4998, 0.495, 0.9997], ["Ga", 0.6653, 0.834, 0.0007], ["Ga", 0.5016, 0.0023, 0.0016], ["Ga", 0.6647, 0.3299, 0.001], ["Ga", 0.8333, 0.6609, 0.9999], ["Ga", 0.837, 0.1592, 0.9984], ["N", 0.1637, 0.6584, 0.0129], ["N", 0.3334, 0.9972, 0.0153], ["N", 0.1642, 0.1617, 0.0134], ["N", 0.3351, 0.4986, 0.0138], ["N", 0.4986, 0.8322, 0.015], ["N", 0.4988, 0.3303, 0.015], ["N", 0.6668, 0.6646, 0.0125], ["N", 0.8335, 0.996, 0.015], ["N", 0.6738, 0.167, 0.0134], ["N", 0.8337, 0.496, 0.0143], ["N", 0.9997, 0.8271, 0.0144], ["N", 0.0016, 0.3265, 0.0138], ["Ga", 0.1661, 0.6652, 0.0566], ["Ga", 0.3334, 0.9999, 0.0575], ["Ga", 0.1662, 0.1661, 0.0566], ["Ga", 0.3336, 0.4996, 0.0568], ["Ga", 0.4999, 0.8332, 0.0574], ["Ga", 0.4999, 0.3331, 0.0572], ["Ga", 0.6668, 0.6664, 0.0564], ["Ga", 0.8336, 0.0001, 0.0572], ["Ga", 0.6686, 0.1671, 0.0567], ["Ga", 0.8336, 0.4997, 0.057], ["Ga", 0.9998, 0.8326, 0.057], ["Ga", 0.0, 0.3319, 0.0566], ["N", 0.0, 0.5, 0.0711], ["N", 0.1667, 0.8333, 0.0711], ["N", 0.0, 0.0, 0.0711], ["N", 0.1667, 0.3333, 0.0711], ["N", 0.3333, 0.6667, 0.0711], ["N", 0.3333, 0.1667, 0.0711], ["N", 0.5, 0.5, 0.0711], ["N", 0.6667, 0.8333, 0.0711], ["N", 0.5, 0.0, 0.0711], ["N", 0.6667, 0.3333, 0.0711], ["N", 0.8333, 0.6667, 0.0711], ["N", 0.8333, 0.1667, 0.0711], ["Ga", 0.0, 0.5, 0.114], ["Ga", 0.1667, 0.8333, 0.114], ["Ga", 0.0, 0.0, 0.114], ["Ga", 0.1667, 0.3333, 0.114], ["Ga", 0.3333, 0.6667, 0.114], ["Ga", 0.3333, 0.1667, 0.114], ["Ga", 0.5, 0.5, 0.114], ["Ga", 0.6667, 0.8333, 0.114], ["Ga", 0.5, 0.0, 0.114], ["Ga", 0.6667, 0.3333, 0.114], ["Ga", 0.8333, 0.6667, 0.114], ["Ga", 0.8333, 0.1667, 0.114], ["N", 0.1667, 0.6667, 0.1281], ["N", 0.3333, 1.0, 0.1281], ["N", 0.1667, 0.1667, 0.1281], ["N", 0.3333, 0.5, 0.1281], ["N", 0.5, 0.8333, 0.1281], ["N", 0.5, 0.3333, 0.1281], ["N", 0.6667, 0.6667, 0.1281], ["N", 0.8333, 1.0, 0.1281], ["N", 0.6667, 0.1667, 0.1281], ["N", 0.8333, 0.5, 0.1281], ["N", 0.0, 0.8333, 0.1281], ["N", 1.0, 0.3333, 0.1281], ["Ga", 0.1667, 0.6667, 0.171], ["Ga", 0.3333, 1.0, 0.171], ["Ga", 0.1667, 0.1667, 0.171], ["Ga", 0.3333, 0.5, 0.171], ["Ga", 0.5, 0.8333, 0.171], ["Ga", 0.5, 0.3333, 0.171], ["Ga", 0.6667, 0.6667, 0.171], ["Ga", 0.8333, 1.0, 0.171], ["Ga", 0.6667, 0.1667, 0.171], ["Ga", 0.8333, 0.5, 0.171], ["Ga", 0.0, 0.8333, 0.171], ["Ga", 1.0, 0.3333, 0.171], ["N", 0.0, 0.5, 0.1851], ["N", 0.1667, 0.8333, 0.1851], ["N", 0.0, 0.0, 0.1851], ["N", 0.1667, 0.3333, 0.1851], ["N", 0.3333, 0.6667, 0.1851], ["N", 0.3333, 0.1667, 0.1851], ["N", 0.5, 0.5, 0.1851], ["N", 0.6667, 0.8333, 0.1851], ["N", 0.5, 0.0, 0.1851], ["N", 0.6667, 0.3333, 0.1851], ["N", 0.8333, 0.6667, 0.1851], ["N", 0.8333, 0.1667, 0.1851], ["Ga", 0.0, 0.5, 0.228], ["Ga", 0.1667, 0.8333, 0.228], ["Ga", 0.0, 0.0, 0.228], ["Ga", 0.1667, 0.3333, 0.228], ["Ga", 0.3333, 0.6667, 0.228], ["Ga", 0.3333, 0.1667, 0.228], ["Ga", 0.5, 0.5, 0.228], ["Ga", 0.6667, 0.8333, 0.228], ["Ga", 0.5, 0.0, 0.228], ["Ga", 0.6667, 0.3333, 0.228], ["Ga", 0.8333, 0.6667, 0.228], ["Ga", 0.8333, 0.1667, 0.228], ["N", 0.1667, 0.6667, 0.2421], ["N", 0.3333, 1.0, 0.2421], ["N", 0.1667, 0.1667, 0.2421], ["N", 0.3333, 0.5, 0.2421], ["N", 0.5, 0.8333, 0.2421], ["N", 0.5, 0.3333, 0.2421], ["N", 0.6667, 0.6667, 0.2421], ["N", 0.8333, 1.0, 0.2421], ["N", 0.6667, 0.1667, 0.2421], ["N", 0.8333, 0.5, 0.2421], ["N", 0.0, 0.8333, 0.2421], ["N", 1.0, 0.3333, 0.2421], ["H", 0.3333, 1.0, 0.2645], ["H", 0.1667, 0.1667, 0.2645], ["H", 0.3333, 0.5, 0.2645], ["H", 0.5, 0.8333, 0.2645], ["H", 0.6667, 0.6667, 0.2645], ["H", 0.6667, 0.1667, 0.2645], ["H", 0.8333, 0.5, 0.2645], ["H", 0.0, 0.8333, 0.2645], ["H", 1.0, 0.3333, 0.2645], ["Zr", 0.9894, 0.2322, 0.6925], ["O", 0.027, 0.6264, 0.7513], ["Zr", 0.7102, 0.632, 0.8335], ["O", 0.4878, 0.3543, 0.7046], ["Zr", 0.6852, 0.5226, 0.6846], ["O", 0.5965, 0.9513, 0.8487], ["O", 0.4753, 0.8256, 0.7735], ["O", 0.366, 0.6862, 0.9595], ["O", 0.9884, 0.6426, 0.9125], ["O", 0.3739, 0.3825, 0.9065], ["O", 0.8736, 0.1374, 0.9578], ["O", 0.844, 0.4004, 0.7692], ["Be", 0.5638, 0.4751, 0.7667], ["O", 0.3808, 0.1642, 0.8989], ["O", 0.0018, 0.4021, 0.7072], ["Zr", 0.4775, 0.3036, 0.9348], ["Zr", 0.3793, 0.8234, 0.8554], ["Be", 0.5926, 0.0929, 0.8507], ["O", 0.3371, 0.7502, 0.653], ["Be", 0.1049, 0.8648, 0.8695], ["O", 0.1475, 0.3091, 0.6582], ["O", 0.1786, 0.0103, 0.7059], ["O", 0.3064, 0.6283, 0.8713], ["O", 0.1225, 0.4337, 0.7607], ["O", 0.5066, 0.5444, 0.846], ["Be", 0.3882, 0.0442, 0.8229], ["O", 0.8536, 0.2175, 0.6569], ["Be", 0.1929, 0.7299, 0.666], ["O", 0.9446, 0.8215, 0.759], ["O", 0.6557, 0.3488, 0.9608], ["O", 0.975, 0.0335, 0.7941], ["O", 0.5995, 0.6413, 0.6988], ["Be", 0.5782, 0.7518, 0.6846], ["Be", 0.0091, 0.4726, 0.7528], ["O", 0.9136, 0.378, 0.9011], ["O", 0.4641, 0.5336, 0.7549], ["Be", 0.7019, 0.8938, 0.8413], ["O", 0.2694, 0.2737, 0.8546], ["O", 0.9508, 0.426, 0.9599], ["O", 0.7069, 0.2391, 0.8613], ["Be", 0.154, 0.1231, 0.724], ["O", 0.7097, 0.3605, 0.7092], ["O", 0.6081, 0.8209, 0.6546], ["O", 0.2948, 0.145, 0.6557], ["Be", 0.6793, 0.7878, 0.8987], ["O", 0.5063, 0.0118, 0.9617], ["O", 0.9861, 0.0795, 0.7225], ["Zr", 0.8676, 0.9558, 0.7542], ["O", 0.6916, 0.554, 0.7391], ["O", 0.4837, 0.4793, 0.9586], ["O", 0.7555, 0.5098, 0.8553], ["Be", 0.7023, 0.3767, 0.873], ["O", 0.6593, 0.532, 0.7947], ["Be", 0.3344, 0.2624, 0.8837], ["O", 0.1829, 0.3548, 0.9585], ["O", 0.5311, 0.7112, 0.9121], ["Zr", 0.5843, 0.9366, 0.736], ["O", 0.0553, 0.5625, 0.6564], ["Zr", 0.3169, 0.4888, 0.8404], ["Zr", 0.6869, 0.204, 0.6804], ["Be", 0.4104, 0.049, 0.8898], ["O", 0.0722, 0.9199, 0.899], ["O", 0.4337, 0.0492, 0.8559], ["O", 0.7547, 0.1074, 0.7081], ["O", 0.7584, 0.058, 0.7662], ["Zr", 0.8469, 0.5967, 0.7704], ["Zr", 0.8267, 0.4716, 0.9332], ["O", 0.8538, 0.2135, 0.8131], ["Be", 0.3603, 0.7911, 0.796], ["O", 0.6787, 0.8085, 0.7424], ["O", 0.6782, 0.361, 0.6549], ["O", 0.0708, 0.4291, 0.8519], ["O", 0.204, 0.2946, 0.7121], ["Be", 0.2749, 0.2331, 0.8224], ["O", 0.1691, 0.8368, 0.9609], ["Be", 0.9232, 0.8005, 0.6703], ["Zr", 0.8976, 0.2514, 0.8601], ["Zr", 0.3694, 0.531, 0.9309], ["O", 0.8065, 0.6724, 0.6529], ["O", 0.8099, 0.909, 0.9146], ["O", 0.4294, 0.9225, 0.9009], ["Zr", 0.7138, 0.2033, 0.7813], ["O", 0.5029, 0.827, 0.7001], ["O", 0.9191, 0.7115, 0.809], ["Be", 0.4863, 0.8625, 0.6661], ["O", 0.9174, 0.7349, 0.7009], ["Be", 0.8281, 0.9667, 0.9485], ["O", 0.3855, 0.6859, 0.8169], ["O", 0.9848, 0.1811, 0.8943], ["Be", 0.8958, 0.0964, 0.8117], ["O", 0.0502, 0.9265, 0.8458], ["O", 0.9573, 0.9469, 0.9608], ["O", 0.8484, 0.6438, 0.9586], ["Be", 0.5339, 0.763, 0.7976], ["O", 0.6739, 0.8047, 0.8121], ["O", 0.531, 0.1346, 0.8035], ["Zr", 0.4997, 0.8661, 0.9382], ["O", 0.6606, 0.383, 0.9055], ["O", 0.869, 0.0501, 0.8448], ["Be", 0.1663, 0.993, 0.6696], ["Be", 0.0618, 0.5407, 0.6897], ["O", 0.0039, 0.9598, 0.6587], ["O", 0.1621, 0.6964, 0.7006], ["Be", 0.5922, 0.36, 0.7289], ["Zr", 0.0989, 0.5708, 0.8859], ["O", 0.3425, 0.1698, 0.9611], ["Zr", 0.3809, 0.1154, 0.7676], ["O", 0.1637, 0.8536, 0.6562], ["O", 0.2072, 0.9177, 0.7649], ["O", 0.317, 0.8756, 0.8156], ["Zr", 0.0125, 0.3061, 0.9335], ["O", 0.6714, 0.8763, 0.9612], ["O", 0.5342, 0.0278, 0.658], ["O", 0.4946, 0.4732, 0.6544], ["O", 0.1764, 0.5023, 0.9172], ["O", 0.7417, 0.8028, 0.8663], ["Zr", 0.262, 0.3793, 0.7579], ["Zr", 0.071, 0.9116, 0.7995], ["Zr", 0.944, 0.9841, 0.8795], ["Zr", 0.0939, 0.8045, 0.724], ["O", 0.2844, 0.1022, 0.8107], ["O", 0.2343, 0.1737, 0.7551], ["O", 0.2776, 0.3549, 0.8035], ["Zr", 0.0164, 0.8178, 0.9388], ["Be", 0.6033, 0.6428, 0.7333], ["O", 0.5336, 0.0861, 0.7464], ["Zr", 0.3359, 0.3197, 0.6771], ["O", 0.5259, 0.3178, 0.7602], ["O", 0.1729, 0.7718, 0.868]]}, "structure_after_r2scan": {"lattice_angstrom": [[9.567, 5.524, 0.0], [-9.567, 5.524, 0.0], [0.0, 0.0, 45.559]], "sites_fractional": [["Ga", 0.0062, 0.5104, 0.6173], ["Ga", 0.1664, 0.838, 0.6155], ["Ga", 0.9989, 0.9966, 0.6184], ["Ga", 0.1624, 0.3337, 0.6166], ["Ga", 0.334, 0.6802, 0.616], ["Ga", 0.3298, 0.1654, 0.6147], ["Ga", 0.4993, 0.5025, 0.6145], ["Ga", 0.6606, 0.8332, 0.6165], ["Ga", 0.503, 0.0067, 0.6167], ["Ga", 0.6681, 0.3411, 0.6146], ["Ga", 0.8307, 0.6685, 0.6133], ["Ga", 0.8363, 0.1734, 0.6159], ["N", 0.167, 0.6735, 0.6006], ["N", 0.336, 0.0033, 0.6019], ["N", 0.162, 0.1662, 0.6022], ["N", 0.3305, 0.5054, 0.6036], ["N", 0.5019, 0.8419, 0.6007], ["N", 0.4969, 0.3332, 0.6012], ["N", 0.663, 0.6692, 0.6009], ["N", 0.8337, 0.0021, 0.6042], ["N", 0.6694, 0.1728, 0.6022], ["N", 0.8372, 0.5044, 0.6015], ["N", 0.999, 0.8355, 0.6011], ["N", 0.0015, 0.3403, 0.6023], ["Ga", 0.1666, 0.6675, 0.5587], ["Ga", 0.3341, 1.0, 0.559], ["Ga", 0.1653, 0.1661, 0.5593], ["Ga", 0.3324, 0.501, 0.5597], ["Ga", 0.5002, 0.8345, 0.5588], ["Ga", 0.4995, 0.3329, 0.5585], ["Ga", 0.666, 0.6674, 0.5585], ["Ga", 0.8337, 0.9999, 0.56], ["Ga", 0.6667, 0.1669, 0.5592], ["Ga", 0.8349, 0.5006, 0.5588], ["Ga", 0.0005, 0.8342, 0.5587], ["Ga", 0.0005, 0.335, 0.5593], ["N", 0.0, 0.5, 0.5448], ["N", 0.1667, 0.8333, 0.5448], ["N", 0.0, 0.0, 0.5448], ["N", 0.1667, 0.3333, 0.5448], ["N", 0.3333, 0.6667, 0.5448], ["N", 0.3333, 0.1667, 0.5448], ["N", 0.5, 0.5, 0.5448], ["N", 0.6667, 0.8333, 0.5448], ["N", 0.5, 0.0, 0.5448], ["N", 0.6667, 0.3333, 0.5448], ["N", 0.8333, 0.6667, 0.5448], ["N", 0.8333, 0.1667, 0.5448], ["Ga", 0.0, 0.5, 0.5018], ["Ga", 0.1667, 0.8333, 0.5018], ["Ga", 0.0, 0.0, 0.5018], ["Ga", 0.1667, 0.3333, 0.5018], ["Ga", 0.3333, 0.6667, 0.5018], ["Ga", 0.3333, 0.1667, 0.5018], ["Ga", 0.5, 0.5, 0.5018], ["Ga", 0.6667, 0.8333, 0.5018], ["Ga", 0.5, 0.0, 0.5018], ["Ga", 0.6667, 0.3333, 0.5018], ["Ga", 0.8333, 0.6667, 0.5018], ["Ga", 0.8333, 0.1667, 0.5018], ["N", 0.1667, 0.6667, 0.4878], ["N", 0.3333, 1.0, 0.4878], ["N", 0.1667, 0.1667, 0.4878], ["N", 0.3333, 0.5, 0.4878], ["N", 0.5, 0.8333, 0.4878], ["N", 0.5, 0.3333, 0.4878], ["N", 0.6667, 0.6667, 0.4878], ["N", 0.8333, 1.0, 0.4878], ["N", 0.6667, 0.1667, 0.4878], ["N", 0.8333, 0.5, 0.4878], ["N", 0.0, 0.8333, 0.4878], ["N", 1.0, 0.3333, 0.4878], ["Ga", 0.1667, 0.6667, 0.4448], ["Ga", 0.3333, 1.0, 0.4448], ["Ga", 0.1667, 0.1667, 0.4448], ["Ga", 0.3333, 0.5, 0.4448], ["Ga", 0.5, 0.8333, 0.4448], ["Ga", 0.5, 0.3333, 0.4448], ["Ga", 0.6667, 0.6667, 0.4448], ["Ga", 0.8333, 1.0, 0.4448], ["Ga", 0.6667, 0.1667, 0.4448], ["Ga", 0.8333, 0.5, 0.4448], ["Ga", 0.0, 0.8333, 0.4448], ["Ga", 1.0, 0.3333, 0.4448], ["N", 0.0, 0.5, 0.4308], ["N", 0.1667, 0.8333, 0.4308], ["N", 0.0, 0.0, 0.4308], ["N", 0.1667, 0.3333, 0.4308], ["N", 0.3333, 0.6667, 0.4308], ["N", 0.3333, 0.1667, 0.4308], ["N", 0.5, 0.5, 0.4308], ["N", 0.6667, 0.8333, 0.4308], ["N", 0.5, 0.0, 0.4308], ["N", 0.6667, 0.3333, 0.4308], ["N", 0.8333, 0.6667, 0.4308], ["N", 0.8333, 0.1667, 0.4308], ["Ga", 0.0, 0.5, 0.3878], ["Ga", 0.1667, 0.8333, 0.3878], ["Ga", 0.0, 0.0, 0.3878], ["Ga", 0.1667, 0.3333, 0.3878], ["Ga", 0.3333, 0.6667, 0.3878], ["Ga", 0.3333, 0.1667, 0.3878], ["Ga", 0.5, 0.5, 0.3878], ["Ga", 0.6667, 0.8333, 0.3878], ["Ga", 0.5, 0.0, 0.3878], ["Ga", 0.6667, 0.3333, 0.3878], ["Ga", 0.8333, 0.6667, 0.3878], ["Ga", 0.8333, 0.1667, 0.3878], ["N", 0.1667, 0.6667, 0.3738], ["N", 0.3333, 1.0, 0.3738], ["N", 0.1667, 0.1667, 0.3738], ["N", 0.3333, 0.5, 0.3738], ["N", 0.5, 0.8333, 0.3738], ["N", 0.5, 0.3333, 0.3738], ["N", 0.6667, 0.6667, 0.3738], ["N", 0.8333, 1.0, 0.3738], ["N", 0.6667, 0.1667, 0.3738], ["N", 0.8333, 0.5, 0.3738], ["N", 0.0, 0.8333, 0.3738], ["N", 1.0, 0.3333, 0.3738], ["H", 0.3333, 1.0, 0.3514], ["H", 0.1667, 0.1667, 0.3514], ["H", 0.3333, 0.5, 0.3514], ["H", 0.5, 0.8333, 0.3514], ["H", 0.6667, 0.6667, 0.3514], ["H", 0.6667, 0.1667, 0.3514], ["H", 0.8333, 0.5, 0.3514], ["H", 0.0, 0.8333, 0.3514], ["H", 1.0, 0.3333, 0.3514], ["Ga", 0.9949, 0.4876, 0.9997], ["Ga", 0.1699, 0.8309, 0.0011], ["Ga", 0.9969, 0.9922, 0.0004], ["Ga", 0.1701, 0.3307, 0.9991], ["Ga", 0.3352, 0.6658, 0.0004], ["Ga", 0.3322, 0.1614, 0.0006], ["Ga", 0.4994, 0.4946, 0.9995], ["Ga", 0.6656, 0.8339, 0.0008], ["Ga", 0.5016, 0.002, 0.0014], ["Ga", 0.6646, 0.33, 0.0009], ["Ga", 0.8333, 0.6607, 0.9998], ["Ga", 0.8372, 0.1592, 0.9983], ["N", 0.1636, 0.6581, 0.0128], ["N", 0.3336, 0.9972, 0.0152], ["N", 0.1641, 0.1617, 0.0133], ["N", 0.335, 0.4986, 0.0137], ["N", 0.4986, 0.8321, 0.015], ["N", 0.4988, 0.3304, 0.0149], ["N", 0.6668, 0.6642, 0.0125], ["N", 0.8338, 0.9961, 0.0151], ["N", 0.6737, 0.1669, 0.0134], ["N", 0.8337, 0.4959, 0.0143], ["N", 0.9998, 0.8271, 0.0144], ["N", 0.0016, 0.3264, 0.0138], ["Ga", 0.166, 0.6651, 0.0565], ["Ga", 0.3334, 1.0, 0.0575], ["Ga", 0.1661, 0.1662, 0.0565], ["Ga", 0.3335, 0.4996, 0.0567], ["Ga", 0.4998, 0.8333, 0.0573], ["Ga", 0.4998, 0.3332, 0.0572], ["Ga", 0.6667, 0.6664, 0.0564], ["Ga", 0.8336, 0.0002, 0.0572], ["Ga", 0.6685, 0.167, 0.0566], ["Ga", 0.8337, 0.4997, 0.057], ["Ga", 0.9997, 0.8326, 0.057], ["Ga", 0.0001, 0.3319, 0.0566], ["N", 0.0, 0.5, 0.0711], ["N", 0.1667, 0.8333, 0.0711], ["N", 0.0, 0.0, 0.0711], ["N", 0.1667, 0.3333, 0.0711], ["N", 0.3333, 0.6667, 0.0711], ["N", 0.3333, 0.1667, 0.0711], ["N", 0.5, 0.5, 0.0711], ["N", 0.6667, 0.8333, 0.0711], ["N", 0.5, 0.0, 0.0711], ["N", 0.6667, 0.3333, 0.0711], ["N", 0.8333, 0.6667, 0.0711], ["N", 0.8333, 0.1667, 0.0711], ["Ga", 0.0, 0.5, 0.114], ["Ga", 0.1667, 0.8333, 0.114], ["Ga", 0.0, 0.0, 0.114], ["Ga", 0.1667, 0.3333, 0.114], ["Ga", 0.3333, 0.6667, 0.114], ["Ga", 0.3333, 0.1667, 0.114], ["Ga", 0.5, 0.5, 0.114], ["Ga", 0.6667, 0.8333, 0.114], ["Ga", 0.5, 0.0, 0.114], ["Ga", 0.6667, 0.3333, 0.114], ["Ga", 0.8333, 0.6667, 0.114], ["Ga", 0.8333, 0.1667, 0.114], ["N", 0.1667, 0.6667, 0.1281], ["N", 0.3333, 1.0, 0.1281], ["N", 0.1667, 0.1667, 0.1281], ["N", 0.3333, 0.5, 0.1281], ["N", 0.5, 0.8333, 0.1281], ["N", 0.5, 0.3333, 0.1281], ["N", 0.6667, 0.6667, 0.1281], ["N", 0.8333, 1.0, 0.1281], ["N", 0.6667, 0.1667, 0.1281], ["N", 0.8333, 0.5, 0.1281], ["N", 0.0, 0.8333, 0.1281], ["N", 1.0, 0.3333, 0.1281], ["Ga", 0.1667, 0.6667, 0.171], ["Ga", 0.3333, 1.0, 0.171], ["Ga", 0.1667, 0.1667, 0.171], ["Ga", 0.3333, 0.5, 0.171], ["Ga", 0.5, 0.8333, 0.171], ["Ga", 0.5, 0.3333, 0.171], ["Ga", 0.6667, 0.6667, 0.171], ["Ga", 0.8333, 1.0, 0.171], ["Ga", 0.6667, 0.1667, 0.171], ["Ga", 0.8333, 0.5, 0.171], ["Ga", 0.0, 0.8333, 0.171], ["Ga", 1.0, 0.3333, 0.171], ["N", 0.0, 0.5, 0.1851], ["N", 0.1667, 0.8333, 0.1851], ["N", 0.0, 0.0, 0.1851], ["N", 0.1667, 0.3333, 0.1851], ["N", 0.3333, 0.6667, 0.1851], ["N", 0.3333, 0.1667, 0.1851], ["N", 0.5, 0.5, 0.1851], ["N", 0.6667, 0.8333, 0.1851], ["N", 0.5, 0.0, 0.1851], ["N", 0.6667, 0.3333, 0.1851], ["N", 0.8333, 0.6667, 0.1851], ["N", 0.8333, 0.1667, 0.1851], ["Ga", 0.0, 0.5, 0.228], ["Ga", 0.1667, 0.8333, 0.228], ["Ga", 0.0, 0.0, 0.228], ["Ga", 0.1667, 0.3333, 0.228], ["Ga", 0.3333, 0.6667, 0.228], ["Ga", 0.3333, 0.1667, 0.228], ["Ga", 0.5, 0.5, 0.228], ["Ga", 0.6667, 0.8333, 0.228], ["Ga", 0.5, 0.0, 0.228], ["Ga", 0.6667, 0.3333, 0.228], ["Ga", 0.8333, 0.6667, 0.228], ["Ga", 0.8333, 0.1667, 0.228], ["N", 0.1667, 0.6667, 0.2421], ["N", 0.3333, 1.0, 0.2421], ["N", 0.1667, 0.1667, 0.2421], ["N", 0.3333, 0.5, 0.2421], ["N", 0.5, 0.8333, 0.2421], ["N", 0.5, 0.3333, 0.2421], ["N", 0.6667, 0.6667, 0.2421], ["N", 0.8333, 1.0, 0.2421], ["N", 0.6667, 0.1667, 0.2421], ["N", 0.8333, 0.5, 0.2421], ["N", 0.0, 0.8333, 0.2421], ["N", 1.0, 0.3333, 0.2421], ["H", 0.3333, 1.0, 0.2645], ["H", 0.1667, 0.1667, 0.2645], ["H", 0.3333, 0.5, 0.2645], ["H", 0.5, 0.8333, 0.2645], ["H", 0.6667, 0.6667, 0.2645], ["H", 0.6667, 0.1667, 0.2645], ["H", 0.8333, 0.5, 0.2645], ["H", 0.0, 0.8333, 0.2645], ["H", 1.0, 0.3333, 0.2645], ["Zr", 0.9961, 0.2278, 0.6908], ["O", 0.0283, 0.6285, 0.753], ["Zr", 0.706, 0.6303, 0.8341], ["O", 0.4899, 0.3508, 0.705], ["Zr", 0.687, 0.5209, 0.6847], ["O", 0.5938, 0.9516, 0.8468], ["O", 0.4741, 0.8233, 0.7738], ["O", 0.3658, 0.6859, 0.9594], ["O", 0.9864, 0.6408, 0.9125], ["O", 0.3719, 0.3809, 0.9064], ["O", 0.8728, 0.1367, 0.9579], ["O", 0.8476, 0.4037, 0.7719], ["Be", 0.5636, 0.4726, 0.7668], ["O", 0.3817, 0.1635, 0.8991], ["O", 0.0007, 0.3928, 0.7038], ["Zr", 0.4766, 0.3023, 0.9349], ["Zr", 0.3814, 0.8255, 0.8557], ["Be", 0.5875, 0.1002, 0.8441], ["O", 0.3374, 0.7496, 0.6532], ["Be", 0.1046, 0.8648, 0.8696], ["O", 0.1519, 0.3061, 0.6576], ["O", 0.1801, 0.0086, 0.7061], ["O", 0.3047, 0.628, 0.8714], ["O", 0.1201, 0.4334, 0.7614], ["O", 0.5032, 0.5435, 0.8462], ["Be", 0.3849, 0.0415, 0.8236], ["O", 0.8529, 0.2071, 0.6567], ["Be", 0.1921, 0.7283, 0.6659], ["O", 0.9441, 0.8195, 0.7595], ["O", 0.6544, 0.3476, 0.9609], ["O", 0.976, 0.0311, 0.7941], ["O", 0.5992, 0.6384, 0.6988], ["Be", 0.5777, 0.7498, 0.6847], ["Be", 0.0099, 0.4789, 0.7584], ["O", 0.9113, 0.3762, 0.901], ["O", 0.4625, 0.5289, 0.7547], ["Be", 0.6994, 0.8939, 0.8407], ["O", 0.2692, 0.2721, 0.8547], ["O", 0.9498, 0.4244, 0.9599], ["O", 0.7039, 0.2374, 0.8607], ["Be", 0.1548, 0.1219, 0.7239], ["O", 0.713, 0.3595, 0.7097], ["O", 0.6095, 0.8209, 0.655], ["O", 0.2964, 0.1437, 0.6557], ["Be", 0.6775, 0.7879, 0.8987], ["O", 0.5049, 0.0096, 0.9616], ["O", 0.9871, 0.0775, 0.7225], ["Zr", 0.8677, 0.9542, 0.7541], ["O", 0.6905, 0.5517, 0.7395], ["O", 0.4822, 0.4783, 0.9586], ["O", 0.7501, 0.5061, 0.8554], ["Be", 0.699, 0.3725, 0.8729], ["O", 0.6568, 0.5321, 0.7949], ["Be", 0.3346, 0.2612, 0.8837], ["O", 0.1809, 0.3536, 0.9584], ["O", 0.5297, 0.7091, 0.912], ["Zr", 0.5835, 0.9342, 0.7362], ["O", 0.0561, 0.5633, 0.6557], ["Zr", 0.3132, 0.4874, 0.8408], ["Zr", 0.6916, 0.2038, 0.6803], ["Be", 0.4139, 0.0495, 0.8898], ["O", 0.066, 0.9154, 0.8988], ["O", 0.4275, 0.0455, 0.8562], ["O", 0.7422, 0.0987, 0.709], ["O", 0.7593, 0.0554, 0.7665], ["Zr", 0.8445, 0.597, 0.7712], ["Zr", 0.8255, 0.4695, 0.9331], ["O", 0.8578, 0.2126, 0.8128], ["Be", 0.3591, 0.7906, 0.7962], ["O", 0.6785, 0.8064, 0.742], ["O", 0.6799, 0.36, 0.655], ["O", 0.0674, 0.4272, 0.852], ["O", 0.206, 0.2927, 0.712], ["Be", 0.2759, 0.2344, 0.8225], ["O", 0.1686, 0.8357, 0.9609], ["Be", 0.9229, 0.8009, 0.6706], ["Zr", 0.8927, 0.2491, 0.8597], ["Zr", 0.3672, 0.5291, 0.9308], ["O", 0.8095, 0.671, 0.6532], ["O", 0.8064, 0.9104, 0.9145], ["O", 0.4338, 0.9233, 0.9009], ["Zr", 0.7151, 0.2016, 0.7816], ["O", 0.5002, 0.8226, 0.7004], ["O", 0.9179, 0.7102, 0.8098], ["Be", 0.4871, 0.8618, 0.6662], ["O", 0.918, 0.7362, 0.7014], ["Be", 0.8273, 0.966, 0.9485], ["O", 0.3825, 0.6841, 0.817], ["O", 0.9817, 0.179, 0.894], ["Be", 0.8978, 0.0942, 0.8118], ["O", 0.0531, 0.9286, 0.8456], ["O", 0.9558, 0.945, 0.9608], ["O", 0.848, 0.6426, 0.9587], ["Be", 0.5311, 0.7611, 0.7979], ["O", 0.6719, 0.8021, 0.812], ["O", 0.548, 0.1329, 0.809], ["Zr", 0.5012, 0.8653, 0.9382], ["O", 0.66, 0.3806, 0.9056], ["O", 0.8663, 0.0461, 0.8446], ["Be", 0.1678, 0.992, 0.6697], ["Be", 0.0615, 0.536, 0.6887], ["O", 0.0047, 0.96, 0.659], ["O", 0.1584, 0.6908, 0.7007], ["Be", 0.595, 0.358, 0.7292], ["Zr", 0.0976, 0.5702, 0.8856], ["O", 0.3407, 0.1692, 0.9611], ["Zr", 0.3764, 0.114, 0.7679], ["O", 0.1648, 0.8532, 0.6563], ["O", 0.2075, 0.9175, 0.7646], ["O", 0.3151, 0.8767, 0.8152], ["Zr", 0.0107, 0.3042, 0.9331], ["O", 0.6716, 0.8753, 0.9614], ["O", 0.536, 0.0277, 0.6582], ["O", 0.4959, 0.4722, 0.6545], ["O", 0.1738, 0.4991, 0.9169], ["O", 0.7391, 0.8014, 0.8664], ["Zr", 0.2599, 0.3785, 0.7579], ["Zr", 0.0694, 0.9076, 0.8], ["Zr", 0.9412, 0.9828, 0.8794], ["Zr", 0.0939, 0.8021, 0.724], ["O", 0.2919, 0.1071, 0.8104], ["O", 0.2353, 0.1734, 0.7548], ["O", 0.2748, 0.3532, 0.8034], ["Zr", 0.0154, 0.816, 0.9388], ["Be", 0.6029, 0.6402, 0.7332], ["O", 0.5327, 0.0823, 0.7497], ["Zr", 0.3399, 0.3186, 0.6772], ["O", 0.5299, 0.3151, 0.761], ["O", 0.1717, 0.7715, 0.8681]]}, "definitions": "The barrier for holes is the channel's valence edge less the insulator's, and that for electrons is the insulator's conduction edge less the channel's. By our own rule, the glass's valence edge passes over one filled level for every 20 anions, which in oxides usually puts it 0.2 to 0.7 eV under the highest, and with nitrogen can put it further. Its conduction edge passes over up to as many empty levels that are spread over fewer than ten atoms.", "run_times": ["r²SCAN and HSE06 on the channel's crystal (4 atoms): 11 s on 16 vCPUs (Intel Xeon).", "melt, quench and vibrations of the glass with PET-MAD, 6 runs (115 atoms): 1,049 to 3,280 s each on 4 vCPUs (AMD EPYC, Intel Xeon).", "r²SCAN relaxation of the glass in the DFT code, 6 runs (115 atoms): 118 to 645 s each on 16 vCPUs (AMD EPYC, Intel Xeon).", "levels of the glass in the DFT code, once with HSE06 and twice with dielectric-dependent PBE0, 6 runs (115 atoms): 189 to 731 s each on 16 vCPUs (AMD EPYC, Intel Xeon).", "melt and quench of the insulator on the channel with PET-MAD, 10 runs (297 atoms): 646 to 1,842 s each on 16 vCPUs (AMD EPYC, Intel Xeon).", "r²SCAN relaxation of the stack in the DFT code, 10 runs (387 atoms): 262 to 684 s each on 16 vCPUs (AMD EPYC, Intel Xeon)."]}